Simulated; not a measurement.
{"series": "Binding of L, with a charge of −1, to give Te(IV) with 6 × L, at a net charge of −2", "what_changes": "the ligand L", "about": "These values are gathered from the members' own records, and the series may have further members that aren't given here. A pair of members is compared in the methods that have both. The methods disagree on it if two put it in opposite orders, each by more than any stated margin, and it's otherwise too close to tell if one is within that margin. Signs are counted likewise. A percentage is null where the mean size is within the margin. Agreement between methods doesn't show that they're right.", "quantities": [{"quantity": "log₁₀ K of binding, with 12 outer waters", "methods_and_checks": ["Single points in def2-TZVPD and SMD water, with any CCSD(T) in a local approximation (DLPNO) and near its basis limit, on B3LYP-D4's structures and vibrations of the lowest forms that a learned potential proposed, at 25 °C. Any CCSD(T) has ωB97M-V's outer waters. All methods share their arrangements, which scatter by about 6 kJ/mol a solute, so small differences between members may be chance. Against 553 binding constants that were measured, or follow from measured constants, ωB97M-V's values with 12 outer waters were 2.5 powers of ten off on average (50% of their mean size), with a mean error of +1.8. The other methods' average misses were: PBE0-D3(BJ) 3.3, r²SCAN-D4 2.9, CCSD(T) 2.5 (on 131). Between like-charged cases that differ only in the ion or the ligand, the 2741 changes were off by 67% of their measured mean size, and 92% of the 1754 of a power of ten or more had the right sign. Within one oxidation state, the 2708 changes were off by 67% of their measured mean size, and 92% of the 1736 of a power of ten or more had the right sign. The check of ωB97M-V, whose marks were 2 powers of ten, 50% and 85%, was missed."], "members": [{"member": "chloride, as Cl⁻", "note": "[TeCl₅]⁻ + Cl⁻ ⇌ [TeCl₆]²⁻.", "ωB97M-V": -0.1, "PBE0-D3(BJ)": 2.0, "r²SCAN-D4": 2.4, "CCSD(T)": 1.0}, {"member": "fluoride, as F⁻", "note": "[TeF₅(H₂O)]⁻ + F⁻ ⇌ [TeF₆]²⁻ + H₂O.", "ωB97M-V": -3.9, "PBE0-D3(BJ)": -3.6, "r²SCAN-D4": -4.6}], "agreement": {"margin": 0.5, "all methods": {"on_each_member's_sign": {"agree": 1, "disagree": 0, "too_close_to_tell": 1}, "on_each_pair's_order": {"agree": 1, "disagree": 0}}, "PBE0-D3(BJ) against ωB97M-V": {"on_each_member's_sign": {"agree": 1, "disagree": 0, "too_close_to_tell": 1}, "on_each_pair's_order": {"agree": 1, "disagree": 0}, "mean_difference": 1.2, "mean_absolute_difference_as_percent_of_the_mean_size": 60.0, "mean_absolute_difference_in_changes_between_members_as_percent_of_their_mean_size": 47.4}, "r²SCAN-D4 against ωB97M-V": {"on_each_member's_sign": {"agree": 1, "disagree": 0, "too_close_to_tell": 1}, "on_each_pair's_order": {"agree": 1, "disagree": 0}, "mean_difference": 0.9, "mean_absolute_difference_as_percent_of_the_mean_size": 80.0, "mean_absolute_difference_in_changes_between_members_as_percent_of_their_mean_size": 84.2}}}, {"quantity": "log₁₀ K of binding, with no outer waters", "methods_and_checks": ["Single points in def2-TZVPD and SMD water, with any CCSD(T) in a local approximation (DLPNO) and near its basis limit, on B3LYP-D4's structures and vibrations of the lowest forms that a learned potential proposed, at 25 °C. Each species' form was chosen by ωB97M-V, allowing for outer waters, and so needn't be its lowest without them, or in another method. Against 553 binding constants that were measured, or follow from measured constants, ωB97M-V's values with no outer waters were 9.3 powers of ten off on average (185% of their mean size), with a mean error of +9.3. The other methods' average misses were: PBE0-D3(BJ) 10.0, r²SCAN-D4 10.1, LC-ωPBE-D3(BJ) 10.4, CCSD(T) 9.1 (on 188). Between like-charged cases that differ only in the ion or the ligand, the 2741 changes were off by 121% of their measured mean size, and 93% of the 1754 of a power of ten or more had the right sign. Within one oxidation state, the 2708 changes were off by 120% of their measured mean size, and 93% of the 1736 of a power of ten or more had the right sign. The check of ωB97M-V, whose marks were 2 powers of ten, 50% and 85%, was missed."], "members": [{"member": "chloride, as Cl⁻", "note": "[TeCl₅]⁻ + Cl⁻ ⇌ [TeCl₆]²⁻.", "ωB97M-V": 4.4, "PBE0-D3(BJ)": 6.9, "r²SCAN-D4": 8.3, "LC-ωPBE-D3(BJ)": 3.5, "CCSD(T)": 5.5}, {"member": "fluoride, as F⁻", "note": "[TeF₅]⁻ + F⁻ ⇌ [TeF₆]²⁻.", "ωB97M-V": -5.1, "PBE0-D3(BJ)": -2.4, "r²SCAN-D4": -0.6, "LC-ωPBE-D3(BJ)": -6.4, "CCSD(T)": -5.4}], "agreement": {"margin": 0.5, "all methods": {"on_each_member's_sign": {"agree": 2, "disagree": 0}, "on_each_pair's_order": {"agree": 1, "disagree": 0}}, "PBE0-D3(BJ) against ωB97M-V": {"on_each_member's_sign": {"agree": 2, "disagree": 0}, "on_each_pair's_order": {"agree": 1, "disagree": 0}, "mean_difference": 2.6, "mean_absolute_difference_as_percent_of_the_mean_size": 54.7, "mean_absolute_difference_in_changes_between_members_as_percent_of_their_mean_size": 2.1}, "r²SCAN-D4 against ωB97M-V": {"on_each_member's_sign": {"agree": 2, "disagree": 0}, "on_each_pair's_order": {"agree": 1, "disagree": 0}, "mean_difference": 4.2, "mean_absolute_difference_as_percent_of_the_mean_size": 88.4, "mean_absolute_difference_in_changes_between_members_as_percent_of_their_mean_size": 6.3}, "LC-ωPBE-D3(BJ) against ωB97M-V": {"on_each_member's_sign": {"agree": 2, "disagree": 0}, "on_each_pair's_order": {"agree": 1, "disagree": 0}, "mean_difference": -1.1, "mean_absolute_difference_as_percent_of_the_mean_size": 23.2, "mean_absolute_difference_in_changes_between_members_as_percent_of_their_mean_size": 4.2}, "CCSD(T) against ωB97M-V": {"on_each_member's_sign": {"agree": 2, "disagree": 0}, "on_each_pair's_order": {"agree": 1, "disagree": 0}, "mean_difference": 0.4, "mean_absolute_difference_as_percent_of_the_mean_size": 14.7, "mean_absolute_difference_in_changes_between_members_as_percent_of_their_mean_size": 14.7}}}, {"quantity": "the product's shortest bond from the centre to that ligand, in Å", "methods_and_checks": ["B3LYP-D4 in C-PCM water, with no outer waters. Each species' form was chosen by ωB97M-V, allowing for outer waters, and so needn't be its lowest without them, or in another method."], "members": [{"member": "chloride, as Cl⁻", "note": "In [TeCl₆]²⁻.", "B3LYP-D4": 2.598}, {"member": "fluoride, as F⁻", "note": "In [TeF₆]²⁻.", "B3LYP-D4": 2.115}]}]}